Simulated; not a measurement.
{"formula": "Rb3KLi2Bi2", "space_group": "P3m1", "property": "electric field gradients and quadrupole couplings", "method": {"name": "r²SCAN+rVV10", "program": "dft", "known_error": "In our tests on 74 crystals, 83 quadrupole couplings of various elements lay typically 10% from the measured ones, and within 25% four times in five, though small ones can be far off."}, "notes": ["The gradients are for atoms at rest. Vzz is the tensor's principal value of largest size. A coupling is the size of eQVzz/h, for the isotope's tabulated quadrupole moment Q (Stone, IAEA, INDC(NDS)-0833, 2021, and for Bi arXiv:2503.19488). A site's number counts its element's sites in the structure's order. The gradients are calculated with harder PAW data than usual, which can change the gradients at elements other than Bi by about a tenth.", "Spin–orbit coupling is left out, which can move the gradients at and beside Bi. In our tests it moved some heavy elements' by next to nothing, and Bi's in Bi₂Se₃ by over half.", "The remaining notes are on the crystal's structure and ground state.", "Without spin–orbit coupling, the gap in r²SCAN+rVV10 of a compound of Pb, Bi or Po can be far wider than the real one, as it is in PbTe and Bi₂Te₃.", "With spin–orbit coupling a gap in r²SCAN+rVV10 is usually too narrow, so it needn't be nearer the real one than the gap without."], "values": {"sites": {"Rb1": {"Vzz_1e21_V_per_m2": -1.2, "asymmetry": 0.0, "isotope": "87Rb", "quadrupole_coupling_size_MHz": 3.86, "highest_NQR_line_MHz": 1.93}, "Rb2": {"Vzz_1e21_V_per_m2": -0.34, "asymmetry": 0.0, "isotope": "87Rb", "quadrupole_coupling_size_MHz": 1.09, "highest_NQR_line_MHz": 0.547}, "Rb3": {"Vzz_1e21_V_per_m2": -0.84, "asymmetry": 0.0, "isotope": "87Rb", "quadrupole_coupling_size_MHz": 2.7, "highest_NQR_line_MHz": 1.35}, "K": {"Vzz_1e21_V_per_m2": 0.083, "asymmetry": 0.0, "isotope": "39K", "quadrupole_coupling_size_MHz": 0.121, "highest_NQR_line_MHz": 0.06}, "Li1": {"Vzz_1e21_V_per_m2": 0.21, "asymmetry": 0.0, "isotope": "7Li", "quadrupole_coupling_size_MHz": 0.203, "highest_NQR_line_MHz": 0.101}, "Li2": {"Vzz_1e21_V_per_m2": 0.2, "asymmetry": 0.0, "isotope": "7Li", "quadrupole_coupling_size_MHz": 0.196, "highest_NQR_line_MHz": 0.098}, "Bi1": {"Vzz_1e21_V_per_m2": 0.66, "asymmetry": 0.0, "Vzz_axis": "along c", "isotope": "209Bi", "quadrupole_coupling_size_MHz": 6.76, "highest_NQR_line_MHz": 1.13}, "Bi2": {"Vzz_1e21_V_per_m2": 5.76, "asymmetry": 0.0, "Vzz_axis": "along c", "isotope": "209Bi", "quadrupole_coupling_size_MHz": 58.8, "highest_NQR_line_MHz": 9.8}}}, "structure": {"cell": {"a": 5.44, "c": 11.932}, "sites": [["Rb", "1a", 0, 0, 0], ["Rb", "1a", 0, 0, 0.3288], ["Rb", "1b", "1/3", "2/3", 0.5049], ["K", "1b", "1/3", "2/3", 0.8268], ["Li", "1c", "2/3", "1/3", 0.1635], ["Li", "1c", "2/3", "1/3", 0.6756], ["Bi", "1a", 0, 0, 0.6726], ["Bi", "1b", "1/3", "2/3", 0.1639]], "relaxed_in": "r²SCAN+rVV10", "starting_structure": "a calculated one from the Open Quantum Materials Database"}, "ground_state": {"method": "r²SCAN+rVV10", "program": "dft", "energy_above_hull_meV_per_atom": 46, "magnetic_order": "none"}, "notes_on_the_results": {"notes": ["By Löwdin's projections, Bi1's p orbital along the axis of Vzz holds 1.59 electrons, and the two across it 1.58 each on average; Bi2's p orbital along the axis of Vzz holds 1.58 electrons, and the two across it 1.58 each on average. These counts move charge from anions to cations, so they compare only between sites with like neighbours, and to about 0.03 electron. In our tests an imbalance of under 0.2 electron followed the gradient poorly."]}, "run_times": {"this_property": ["r²SCAN+rVV10 single point with electric field gradients (8 atoms, 196 k-points, 800 eV cutoff): 1.7 min on 4 vCPUs (Intel Xeon).", "r²SCAN+rVV10 single point (8 atoms, 196 k-points): 40 s on 4 vCPUs (Intel Xeon).", "Together these used 9.6 vCPU-minutes."]}}